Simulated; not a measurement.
{"subject": "A step of wet etching: the Si–O bond of SiF₃–OSiF₃, attacked in water by F⁻, with 3 further water molecules", "context": "The cluster is a free molecule that stands for one site of SiO₂, with no lattice to hold it. The etchant is met in ammonium fluoride and buffered HF. Clusters and etchants are crossed systematically, so this needn't be a workable etch, and one step's rate isn't a film's etch rate.", "cluster_smiles": "F[Si](F)(F)[O:2][Si:1](F)(F)F", "etchant_smiles": "[F-:3]", "numbered_atoms": "1 is the centre, 2 leaves it, and 3 or an atom like it attacks. Protons on N, O, S and halogens are free to move, so the names are of the starting forms.", "total_charge": -1, "method": {"search": "A learned potential (OrbMol-v2), with a correction for the solvent that we fitted to DFT, searched at random for the complexes, intermediates and saddles, with protons passing directly or by way of the other molecules. It kept only paths on which the named etchant breaks the named bond, though a water may bind the centre too, and which leave the cluster's other bonds whole. So an attack by another of the molecules, on another bond or on a capping group may be faster. Most of that search ran on a quicker network that we taught to copy the potential, which then refined the lowest. All structures are closed shells, so no path by way of radicals, or of the solid's own electrons and holes, was searched.", "structures_and_vibrations": "B3LYP-D4 in PySCF, in a C-PCM continuum of water with SMD's radii (but at least 2 Å for metals), then converged the lowest candidates, followed each saddle downhill to both its ends by relaxations in short steps, and gave the vibrations, by differences of its forces. Its basis is def2-SVP on H to F, and def2-TZVP on heavier atoms without the main groups' f functions, with diffuse functions on N, chalcogens and halogens. Every structure, vibration and energy here is from DFT or beyond. ", "energies": "Final energies are single points by PySCF, in the def2-TZVPD basis with density fitting, in SMD's continuum of water at 25 °C, with SMD18's radii for Br and I and at least 2 Å for each metal. Elements past Kr have def2's scalar-relativistic core potentials, and there is no other relativity, no spin–orbit coupling and no counterpoise correction. The second continuum is C-PCM, with 1.2 times the van der Waals radii (1.32 Å for H, and at least 2.4 Å for metals) and no surface tensions. The values in a vacuum are on the same structures. There most ions with two or more negative charges don't bind their last electrons, which only the basis holds in. CCSD(T) is a composite estimate of its basis limit in a vacuum, with ωB97M-V's solvation energy added: Hartree–Fock in quadruple zeta, MP2's correlation extrapolated from triple and quadruple zeta (both by PySCF), and Psi4's DLPNO-CCSD(T) less its local MP2 in triple zeta, with its normal cut-offs, but for a tight one on pairs and looser ones on triples. The bases are jun-cc-pV(n+d)Z for H, B to F and Al to Cl, cc-pwCVnZ for the d block, and aug-cc-pwCVnZ less its highest diffuse shell for the heavier p block, with core potentials from Cu on. The d block's outer cores and the heavier p block's d shells are correlated, and other cores are frozen. On 14 small reactions of ours, the local approximation was 0.014 eV (0.6% of their mean size) from canonical CCSD(T) on average, and at most 0.04 eV (3%), and bound every complex a little too weakly.", "charges_and_bond_orders": "Charges, Wiberg's bond orders (both in intrinsic atomic orbitals) and frontier levels are ωB97M-V's in SMD. Atoms are numbered by their lines in that point's own structure, and angles are in degrees.", "free_energies": "A free energy adds to each method's energy the zero-point and thermal terms of a rigid rotor and harmonic oscillator, with Grimme's free-rotor entropy for soft modes, at 1 mol/L. Each state is the lowest arrangement that was found for it, with no symmetry number or entropy of conformers, so values are for one bond. Changes of conformer and of hydrogen bonds, the moves of protons away from an intermediate's centre or within the reactants' and products' complexes, and a metal's uptake of water are all taken to be fast.", "barriers_and_rates": "The barrier is the largest rise in free energy along the path, from the separate reactants, their complex, or any intermediate that is reached before that rise's top. B3LYP-D4, with estimated thermal terms, judges which minima off the path are so reached. But where such a minimum seemed deep enough to raise the barrier, and its way in lay within about 30 kJ/mol of that top, ωB97M-V at 25 °C settles it for all methods. Every method's barrier is along the path that is lowest by ωB97M-V, which needn't be its own lowest. Rates are Eyring's, with no tunnelling or recrossing. The continuum is that of pure water at 25 °C at every temperature, which is a rough stand-in for a hot or concentrated bath, and its own entropy is counted in the energy. Bringing molecules together costs a gas's entropy here, so a barrier from the separate reactants probably grows too fast with temperature, by roughly 15 kJ/mol in 100 K, and these rates give no reliable activation energy."}, "known_errors": "These calculations missed their check against measurements, in every method. On 31 measured rates of molecules in water, ωB97M-V's barriers are 13 kJ/mol (17%) off on average, which is over a hundredfold in rate. It orders 49 of 53 clearly different pairs of molecules' rates rightly, but its differences are about as far off as the measured ones are large. Against 19 etch rates of Si, Ge and their compounds, each taken as one site's barrier, it's 27 kJ/mol (30%) off, and orders only 16 of 21 clear pairs rightly, so it doesn't predict selectivities. Its 22 activation energies are 30 kJ/mol (51%) too low on average. No molecule tested an oxidation, fluoride's attack on Si, or any bond of Si or Ge but Si–O, and nothing tested HfO₂, ZrO₂, a low-k film or any III–V compound but AlN. For Si–O bonds, ωB97M-V's barriers are 13 kJ/mol (19%) too high on average for four methylsiloxanes with H₃O⁺ and OH⁻, but 30 (30%) too low against six etch rates of silica. In our own tests, three new searches in place of the one, with an earlier and less thorough way of following them up, moved 102 barriers by 4 kJ/mol (6%) on average, 13 of them by over 10, and by at most 26. Converging and vibrating the structures again in a triple-zeta basis on every atom moved 21 smaller cases' barriers by 1.2 kJ/mol (1.4%) on average, and by at most 4. The forces leave out the grid's response. Adding it, on a finer grid, moved 34 structures' free energies by 0.3 kJ/mol on average (0.4% of a typical barrier), and by at most 3.", "separate_reactants": {"about": "The zero of every level is the cluster alone at 1 mol/L, and the etchant together with its waters at 1 mol/L, each in the continuum.", "cluster": {"centre": "Si6", "centre's_charge": 2.19, "centre's_neighbours": [{"atoms": "Si6–O5", "group": "O(Si), which leaves", "length_ang": 1.591, "bond_order": 0.72, "charge": -1.03, "hydrogen_bonds_accepted": 0}, {"atoms": "Si6–F7", "group": "F", "length_ang": 1.576, "bond_order": 0.68, "charge": -0.56, "hydrogen_bonds_accepted": 0, "angle_from_the_leaving_atom": 111}, {"atoms": "Si6–F8", "group": "F", "length_ang": 1.577, "bond_order": 0.68, "charge": -0.56, "hydrogen_bonds_accepted": 0, "angle_from_the_leaving_atom": 111}, {"atoms": "Si6–F9", "group": "F", "length_ang": 1.577, "bond_order": 0.68, "charge": -0.56, "hydrogen_bonds_accepted": 0, "angle_from_the_leaving_atom": 111}], "highest_filled_eV": -14.073, "lowest_empty_eV": 0.413}, "etchant_with_its_waters": {"molecules": "F⁻ + 3 H₂O", "highest_filled_eV": -11.043, "imaginary_modes_counted_as_real_per_cm": ["44i"]}}, "mechanism": "associative: the centre takes a new group, and the bond breaks afterwards", "lowest_path_found": [{"point": "held point 1", "what": "No lower saddle was found for this part, in which Si6–F10 forms. In its place this is the structure relaxed with Si6–F10 held apart, from which DFT falls to the bonded side when it's let go.", "force_left_on_that_bond_eV_per_ang": 0.08, "free_energy_at_25_C_kJ_per_mol": {"ωB97M-V": 32.5, "PBE0-D3(BJ)": 34.7, "r²SCAN-D4": 29.1, "LC-ωPBE-D3(BJ)": 35.1, "ωB97M-V in C-PCM": 38.5}, "energy_without_thermal_terms_by_ωB97M-V_kJ_per_mol": -20.7, "centre": "Si6", "centre's_charge": 2.16, "centre's_neighbours": [{"atoms": "Si6–O5", "group": "O(Si), which leaves", "length_ang": 1.597, "bond_order": 0.72, "charge": -1.02, "hydrogen_bonds_accepted": 0}, {"atoms": "Si6–F7", "group": "F", "length_ang": 1.575, "bond_order": 0.68, "charge": -0.56, "hydrogen_bonds_accepted": 0, "angle_from_the_leaving_atom": 109}, {"atoms": "Si6–F8", "group": "F", "length_ang": 1.575, "bond_order": 0.68, "charge": -0.56, "hydrogen_bonds_accepted": 0, "angle_from_the_leaving_atom": 109}, {"atoms": "Si6–F9", "group": "F", "length_ang": 1.575, "bond_order": 0.68, "charge": -0.56, "hydrogen_bonds_accepted": 0, "angle_from_the_leaving_atom": 109}, {"atoms": "Si6–F10", "group": "F", "length_ang": 3.277, "bond_order": 0.03, "charge": -0.69, "hydrogen_bonds_accepted": 3, "angle_from_the_leaving_atom": 180}], "other_imaginary_modes_counted_as_real_per_cm": ["43i", "32i"]}, {"point": "intermediate 1", "what": "an adduct", "molecules": "Si₂OF₇⁻ + 3 H₂O", "free_energy_at_25_C_kJ_per_mol": {"ωB97M-V": -52.0, "PBE0-D3(BJ)": -42.1, "r²SCAN-D4": -50.4, "LC-ωPBE-D3(BJ)": -42.7, "ωB97M-V in C-PCM": -55.6}, "energy_without_thermal_terms_by_ωB97M-V_kJ_per_mol": -123.8, "centre": "Si6", "centre's_charge": 2.07, "centre's_neighbours": [{"atoms": "Si6–O5", "group": "O(Si), which leaves", "length_ang": 1.671, "bond_order": 0.63, "charge": -1.02, "hydrogen_bonds_accepted": 0}, {"atoms": "Si6–F7", "group": "F", "length_ang": 1.626, "bond_order": 0.61, "charge": -0.59, "hydrogen_bonds_accepted": 0, "angle_from_the_leaving_atom": 121}, {"atoms": "Si6–F8", "group": "F", "length_ang": 1.692, "bond_order": 0.51, "charge": -0.61, "hydrogen_bonds_accepted": 1, "angle_from_the_leaving_atom": 90}, {"atoms": "Si6–F9", "group": "F", "length_ang": 1.635, "bond_order": 0.59, "charge": -0.58, "hydrogen_bonds_accepted": 1, "angle_from_the_leaving_atom": 120}, {"atoms": "Si6–F10", "group": "F", "length_ang": 1.686, "bond_order": 0.53, "charge": -0.63, "hydrogen_bonds_accepted": 0, "angle_from_the_leaving_atom": 91}]}, {"point": "saddle 1", "what": "Between the two ends of its descents, Si6–O13 forms.", "unstable_mode_per_cm": "84i", "that_mode_mostly_changes": ["Si6–O13"], "free_energy_at_25_C_kJ_per_mol": {"ωB97M-V": -39.7, "PBE0-D3(BJ)": -27.9, "r²SCAN-D4": -38.7, "LC-ωPBE-D3(BJ)": -30.0, "ωB97M-V in C-PCM": -43.9}, "energy_without_thermal_terms_by_ωB97M-V_kJ_per_mol": -114.8, "centre": "Si6", "centre's_charge": 2.06, "centre's_neighbours": [{"atoms": "Si6–O5", "group": "O(Si), which leaves", "length_ang": 1.69, "bond_order": 0.6, "charge": -1.02, "hydrogen_bonds_accepted": 0}, {"atoms": "Si6–F7", "group": "F", "length_ang": 1.625, "bond_order": 0.6, "charge": -0.6, "hydrogen_bonds_accepted": 0, "angle_from_the_leaving_atom": 110}, {"atoms": "Si6–F8", "group": "F", "length_ang": 1.638, "bond_order": 0.6, "charge": -0.6, "hydrogen_bonds_accepted": 0, "angle_from_the_leaving_atom": 142}, {"atoms": "Si6–F9", "group": "F", "length_ang": 1.69, "bond_order": 0.52, "charge": -0.61, "hydrogen_bonds_accepted": 1, "angle_from_the_leaving_atom": 88}, {"atoms": "Si6–F10", "group": "F", "length_ang": 1.683, "bond_order": 0.53, "charge": -0.63, "hydrogen_bonds_accepted": 0, "angle_from_the_leaving_atom": 90}, {"atoms": "Si6–O13", "group": "OH₂", "length_ang": 3.116, "bond_order": 0.04, "charge": -0.82, "hydrogen_bonds_accepted": 0, "angle_from_the_leaving_atom": 73}]}, {"point": "intermediate 2", "what": "an adduct", "molecules": "Si₂H₂O₂F₇⁻ + 2 H₂O", "free_energy_at_25_C_kJ_per_mol": {"ωB97M-V": -64.4, "PBE0-D3(BJ)": -51.0, "r²SCAN-D4": -64.2, "LC-ωPBE-D3(BJ)": -57.1, "ωB97M-V in C-PCM": -67.8}, "energy_without_thermal_terms_by_ωB97M-V_kJ_per_mol": -149.7, "centre": "Si6", "centre's_charge": 1.99, "centre's_neighbours": [{"atoms": "Si6–O5", "group": "O(Si), which leaves", "length_ang": 1.752, "bond_order": 0.52, "charge": -1.04, "hydrogen_bonds_accepted": 0}, {"atoms": "Si6–F7", "group": "F", "length_ang": 1.674, "bond_order": 0.54, "charge": -0.64, "hydrogen_bonds_accepted": 0, "angle_from_the_leaving_atom": 94}, {"atoms": "Si6–F8", "group": "F", "length_ang": 1.684, "bond_order": 0.53, "charge": -0.64, "hydrogen_bonds_accepted": 0, "angle_from_the_leaving_atom": 172}, {"atoms": "Si6–F9", "group": "F", "length_ang": 1.709, "bond_order": 0.49, "charge": -0.62, "hydrogen_bonds_accepted": 1, "angle_from_the_leaving_atom": 89}, {"atoms": "Si6–F10", "group": "F", "length_ang": 1.694, "bond_order": 0.51, "charge": -0.64, "hydrogen_bonds_accepted": 0, "angle_from_the_leaving_atom": 90}, {"atoms": "Si6–O13", "group": "OH₂", "length_ang": 1.917, "bond_order": 0.38, "charge": -0.7, "hydrogen_bonds_accepted": 0, "angle_from_the_leaving_atom": 86}]}, {"point": "saddle 2", "what": "Between the two ends of its descents, Si6–O5 breaks, H14 moves from O11 to O5, H17 moves from O12 to O11 and H19 moves from O13 to O12.", "unstable_mode_per_cm": "224i", "that_mode_mostly_changes": ["O11–H14", "O5–H14"], "free_energy_at_25_C_kJ_per_mol": {"ωB97M-V": -23.3, "PBE0-D3(BJ)": -13.9, "r²SCAN-D4": -30.1, "LC-ωPBE-D3(BJ)": -16.7, "ωB97M-V in C-PCM": -26.4}, "energy_without_thermal_terms_by_ωB97M-V_kJ_per_mol": -102.4, "centre": "Si6", "centre's_charge": 1.99, "centre's_neighbours": [{"atoms": "Si6–O5", "group": "OH(Si), which leaves", "length_ang": 2.036, "bond_order": 0.3, "charge": -0.91, "hydrogen_bonds_accepted": 0}, {"atoms": "Si6–F7", "group": "F", "length_ang": 1.671, "bond_order": 0.54, "charge": -0.64, "hydrogen_bonds_accepted": 0, "angle_from_the_leaving_atom": 172}, {"atoms": "Si6–F8", "group": "F", "length_ang": 1.68, "bond_order": 0.52, "charge": -0.64, "hydrogen_bonds_accepted": 0, "angle_from_the_leaving_atom": 86}, {"atoms": "Si6–F9", "group": "F", "length_ang": 1.719, "bond_order": 0.48, "charge": -0.61, "hydrogen_bonds_accepted": 0, "angle_from_the_leaving_atom": 79}, {"atoms": "Si6–F10", "group": "F", "length_ang": 1.691, "bond_order": 0.52, "charge": -0.65, "hydrogen_bonds_accepted": 0, "angle_from_the_leaving_atom": 86}, {"atoms": "Si6–O13", "group": "OH", "length_ang": 1.719, "bond_order": 0.6, "charge": -0.9, "hydrogen_bonds_accepted": 1, "angle_from_the_leaving_atom": 90}], "other_changing_bonds": [{"atoms": "O5–H14", "length_ang": 1.138, "bond_order": 0.48}, {"atoms": "O11–H14", "length_ang": 1.289, "bond_order": 0.34}, {"atoms": "O12–H17", "length_ang": 1.632, "bond_order": 0.14}]}, {"point": "the products' complex", "molecules": "SiHOF₄⁻ + SiHOF₃ + 2 H₂O", "free_energy_at_25_C_kJ_per_mol": {"ωB97M-V": -49.8, "PBE0-D3(BJ)": -44.4, "r²SCAN-D4": -53.2, "LC-ωPBE-D3(BJ)": -42.4, "ωB97M-V in C-PCM": -55.4}, "energy_without_thermal_terms_by_ωB97M-V_kJ_per_mol": -126.2, "centre": "Si6", "centre's_charge": 2.05, "centre's_neighbours": [{"atoms": "Si6–O5", "group": "OH(Si), which leaves", "length_ang": 3.668, "bond_order": 0, "charge": -0.94, "hydrogen_bonds_accepted": 0}, {"atoms": "Si6–F7", "group": "F", "length_ang": 1.634, "bond_order": 0.59, "charge": -0.6, "hydrogen_bonds_accepted": 0}, {"atoms": "Si6–F8", "group": "F", "length_ang": 1.708, "bond_order": 0.5, "charge": -0.62, "hydrogen_bonds_accepted": 1}, {"atoms": "Si6–F9", "group": "F", "length_ang": 1.691, "bond_order": 0.51, "charge": -0.63, "hydrogen_bonds_accepted": 0}, {"atoms": "Si6–F10", "group": "F", "length_ang": 1.634, "bond_order": 0.59, "charge": -0.6, "hydrogen_bonds_accepted": 0}, {"atoms": "Si6–O13", "group": "OH", "length_ang": 1.655, "bond_order": 0.71, "charge": -0.88, "hydrogen_bonds_accepted": 1}]}], "barrier": {"at_25_C_kJ_per_mol": {"ωB97M-V": 41.1, "PBE0-D3(BJ)": 37.1, "r²SCAN-D4": 34.1, "LC-ωPBE-D3(BJ)": 40.4, "ωB97M-V in C-PCM": 41.3}, "range_over_the_methods_kJ_per_mol": 7.2, "that_range_as_percent_of_ωB97M-V's_barrier": 18, "by_ωB97M-V_it_runs": "from intermediate 2 to saddle 2", "its_parts_by_ωB97M-V_kJ_per_mol": {"energy_in_a_vacuum": 64.4, "the_continuum": -17.1, "zero_point_energy": -9.2, "thermal_enthalpy": -3.2, "minus_T_times_entropy": 6.2}, "the_same_rise_by_the_structures'_B3LYP-D4_kJ_per_mol": 41.1}, "rates": [{"celsius": 25, "barrier_by_ωB97M-V_kJ_per_mol": 41.1, "log10_of_the_rate_per_second_with_1_mol_per_L_of_etchant": {"ωB97M-V": 5.6, "PBE0-D3(BJ)": 6.3, "r²SCAN-D4": 6.8, "LC-ωPBE-D3(BJ)": 5.7, "ωB97M-V in C-PCM": 5.6}}, {"celsius": 80, "barrier_by_ωB97M-V_kJ_per_mol": 42.1, "log10_of_the_rate_per_second_with_1_mol_per_L_of_etchant": {"ωB97M-V": 6.6, "PBE0-D3(BJ)": 6.3, "r²SCAN-D4": 7.1, "LC-ωPBE-D3(BJ)": 6.3, "ωB97M-V in C-PCM": 5.8}}], "ways_into_side_wells": [{"from": "intermediate 2", "to": "an adduct", "point": "saddle 3", "what": "Between the two ends of its descents, Si6–F10 breaks, H15 moves from O11 to O13, H16 moves from O12 to O11 and H19 moves from O13 to F10.", "unstable_mode_per_cm": "150i", "that_mode_mostly_changes": ["Si6–F10", "O13–H19", "F10–H19"], "free_energy_at_25_C_kJ_per_mol": {"ωB97M-V": -10.8, "PBE0-D3(BJ)": -1.6, "r²SCAN-D4": -17.3, "LC-ωPBE-D3(BJ)": -4.0, "ωB97M-V in C-PCM": -12.6}, "energy_without_thermal_terms_by_ωB97M-V_kJ_per_mol": -89.8, "centre": "Si6", "centre's_charge": 1.98, "centre's_neighbours": [{"atoms": "Si6–O5", "group": "O(Si), which leaves", "length_ang": 1.737, "bond_order": 0.56, "charge": -1.02, "hydrogen_bonds_accepted": 0}, {"atoms": "Si6–F7", "group": "F", "length_ang": 1.675, "bond_order": 0.53, "charge": -0.64, "hydrogen_bonds_accepted": 0, "angle_from_the_leaving_atom": 89}, {"atoms": "Si6–F8", "group": "F", "length_ang": 1.648, "bond_order": 0.56, "charge": -0.62, "hydrogen_bonds_accepted": 0, "angle_from_the_leaving_atom": 96}, {"atoms": "Si6–F9", "group": "F", "length_ang": 1.684, "bond_order": 0.53, "charge": -0.64, "hydrogen_bonds_accepted": 0, "angle_from_the_leaving_atom": 89}, {"atoms": "Si6–F10", "group": "FH", "length_ang": 2.335, "bond_order": 0.15, "charge": -0.55, "hydrogen_bonds_accepted": 0, "angle_from_the_leaving_atom": 78}, {"atoms": "Si6–O12", "group": "OH", "length_ang": 1.711, "bond_order": 0.64, "charge": -0.88, "hydrogen_bonds_accepted": 1, "angle_from_the_leaving_atom": 162}], "other_changing_bonds": [{"atoms": "F10–H19", "length_ang": 1.117, "bond_order": 0.43}, {"atoms": "O13–H19", "length_ang": 1.235, "bond_order": 0.39}]}, {"from": "intermediate 2", "to": "an adduct", "point": "saddle 4", "what": "Between the two ends of its descents, H18 moves from O12 to O11 and H19 moves from O13 to O12.", "unstable_mode_per_cm": "250i", "that_mode_mostly_changes": ["O13–H19"], "free_energy_at_25_C_kJ_per_mol": {"ωB97M-V": -11.6, "PBE0-D3(BJ)": 1.8, "r²SCAN-D4": -15.5, "LC-ωPBE-D3(BJ)": -4.0, "ωB97M-V in C-PCM": -5.9}, "energy_without_thermal_terms_by_ωB97M-V_kJ_per_mol": -96.4, "centre": "Si6", "centre's_charge": 1.96, "centre's_neighbours": [{"atoms": "Si6–O5", "group": "O(Si), which leaves", "length_ang": 1.903, "bond_order": 0.39, "charge": -0.99, "hydrogen_bonds_accepted": 1}, {"atoms": "Si6–F7", "group": "F", "length_ang": 1.728, "bond_order": 0.48, "charge": -0.63, "hydrogen_bonds_accepted": 0, "angle_from_the_leaving_atom": 84}, {"atoms": "Si6–F8", "group": "F", "length_ang": 1.707, "bond_order": 0.49, "charge": -0.65, "hydrogen_bonds_accepted": 1, "angle_from_the_leaving_atom": 88}, {"atoms": "Si6–F9", "group": "F", "length_ang": 1.704, "bond_order": 0.5, "charge": -0.65, "hydrogen_bonds_accepted": 0, "angle_from_the_leaving_atom": 88}, {"atoms": "Si6–F10", "group": "F", "length_ang": 1.695, "bond_order": 0.52, "charge": -0.65, "hydrogen_bonds_accepted": 0, "angle_from_the_leaving_atom": 174}, {"atoms": "Si6–O13", "group": "OH", "length_ang": 1.723, "bond_order": 0.6, "charge": -0.95, "hydrogen_bonds_accepted": 1, "angle_from_the_leaving_atom": 91}], "other_changing_bonds": [{"atoms": "O11–H18", "length_ang": 1.048, "bond_order": 0.61}, {"atoms": "O12–H18", "length_ang": 1.477, "bond_order": 0.22}, {"atoms": "O13–H19", "length_ang": 2.124, "bond_order": 0}]}, {"from": "an adduct", "to": "an adduct", "point": "saddle 5", "what": "Between the two ends of its descents, Si6–F10 breaks and H15 moves from O11 to F10.", "unstable_mode_per_cm": "95i", "that_mode_mostly_changes": ["Si6–F10"], "free_energy_at_25_C_kJ_per_mol": {"ωB97M-V": -3.5, "PBE0-D3(BJ)": 6.9, "r²SCAN-D4": -6.3, "LC-ωPBE-D3(BJ)": 4.1, "ωB97M-V in C-PCM": -4.6}, "energy_without_thermal_terms_by_ωB97M-V_kJ_per_mol": -82.0, "centre": "Si6", "centre's_charge": 1.97, "centre's_neighbours": [{"atoms": "Si6–O5", "group": "O(Si), which leaves", "length_ang": 1.717, "bond_order": 0.55, "charge": -1.03, "hydrogen_bonds_accepted": 0}, {"atoms": "Si6–F7", "group": "F", "length_ang": 1.698, "bond_order": 0.5, "charge": -0.61, "hydrogen_bonds_accepted": 1, "angle_from_the_leaving_atom": 96}, {"atoms": "Si6–F8", "group": "F", "length_ang": 1.681, "bond_order": 0.53, "charge": -0.64, "hydrogen_bonds_accepted": 0, "angle_from_the_leaving_atom": 97}, {"atoms": "Si6–F9", "group": "F", "length_ang": 1.665, "bond_order": 0.55, "charge": -0.63, "hydrogen_bonds_accepted": 0, "angle_from_the_leaving_atom": 96}, {"atoms": "Si6–F10", "group": "FH", "length_ang": 2.288, "bond_order": 0.17, "charge": -0.53, "hydrogen_bonds_accepted": 0, "angle_from_the_leaving_atom": 176}, {"atoms": "Si6–O13", "group": "OH", "length_ang": 1.7, "bond_order": 0.65, "charge": -0.94, "hydrogen_bonds_accepted": 0, "angle_from_the_leaving_atom": 100}], "other_changing_bonds": [{"atoms": "F10–H15", "length_ang": 1.055, "bond_order": 0.5}, {"atoms": "O11–H15", "length_ang": 1.331, "bond_order": 0.32}]}], "net_reaction": {"about": "That bond's reaction with the neutral reagent, between separate molecules in the continuum with no explicit water, each at 1 mol/L but for water, which is pure. Against eight measured equilibria, ωB97M-V's net reactions are 28 kJ/mol (109%) too favourable for the four in which HF replaces a borate's OH, and 6 (47%) off on average for the rest. Against the NBS tables (Wagman et al., J. Phys. Chem. Ref. Data 11, Suppl. 2, 1982), ωB97M-V in SMD hydrates a lone HF 14 kJ/mol (43%) too weakly, and a water 4 kJ/mol (16%) too strongly, which by itself makes the side with HF too high.", "smiles": "F + F[Si](F)(F)O[Si](F)(F)F >> F[Si](F)(F)F + O[Si](F)(F)F", "free_energy_at_25_C_kJ_per_mol": {"ωB97M-V": -27.0, "PBE0-D3(BJ)": -25.4, "r²SCAN-D4": -29.6, "LC-ωPBE-D3(BJ)": -23.5, "CCSD(T)": -25.7, "ωB97M-V in C-PCM": -23.8}, "energy_without_thermal_terms_by_ωB97M-V_kJ_per_mol": -19.3}, "other_saddles_or_held_points": {"about": "These are the structures' own B3LYP-D4 energies, with no thermal terms, above the separate reactants. None is on the paths above.", "list": [{"between": ["the products' complex", "a side reaction's product"], "is_a_saddle": true, "energy_kJ_per_mol": -97.3, "changing_bonds_ang": ["Si–O 2.67", "O–Si 2.41"]}, {"between": ["an adduct", "an adduct"], "is_a_saddle": true, "energy_kJ_per_mol": -93.9, "changing_bonds_ang": ["Si–O 2.97"]}, {"between": ["the products' complex", "an adduct"], "is_a_saddle": true, "energy_kJ_per_mol": -92.1, "changing_bonds_ang": ["O–Si 2.03", "O–H 1.14", "O–H 1.28"]}, {"between": ["an adduct", "a side reaction's product"], "is_a_saddle": true, "energy_kJ_per_mol": -83.8, "changing_bonds_ang": ["Si–O 2.72", "Si–F 2.22", "F–H 1.08", "O–H 1.29"]}, {"between": ["an adduct", "an adduct"], "is_a_saddle": true, "energy_kJ_per_mol": -75.1, "changing_bonds_ang": ["F–H 1.33", "O–H 1.07", "O–H 1.22", "O–H 1.20"]}, {"between": ["the reactants' complex", "an adduct"], "is_a_saddle": false, "energy_kJ_per_mol": -27.6, "changing_bonds_ang": ["Si–O 3.37"]}, {"between": ["the reactants' complex", "an adduct"], "is_a_saddle": false, "energy_kJ_per_mol": -23.2, "changing_bonds_ang": ["Si–O 3.37"]}]}, "starts_in_the_search": 7635, "series": ["SiF₃ bound to another Si through O, in which what changes is the group that leaves", "SiF₃–OSiF₃ with each etchant"], "structures_ang": {"the separate cluster": ["F -2.474 0.191 0.785", "Si -1.164 -0.685 0.840", "F -0.711 -0.803 2.345", "F -1.514 -2.130 0.315", "O -0.014 -0.032 -0.045", "Si 1.161 0.679 -0.849", "F 1.416 -0.051 -2.223", "F 2.501 0.647 -0.019", "F 0.798 2.184 -1.148"], "held point 1": ["F -1.090 4.555 -1.215", "Si -1.764 3.205 -1.676", "F -3.292 3.264 -1.290", "F -1.659 3.118 -3.248", "O -1.056 1.959 -0.993", "Si -0.362 0.689 -0.318", "F -0.498 -0.549 -1.282", "F 1.160 1.005 -0.065", "F -1.074 0.377 1.052", "F 1.065 -1.916 1.067", "O -1.231 -3.088 0.829", "O 2.590 -1.836 -1.021", "O 1.599 -0.388 3.087", "H -1.641 -2.714 0.037", "H -0.350 -2.623 0.903", "H 3.182 -2.599 -0.957", "H 2.014 -1.888 -0.206", "H 1.032 0.391 2.998", "H 1.375 -0.959 2.298"], "intermediate 1": ["F 0.184 0.786 2.535", "Si -1.177 0.494 1.778", "F -1.725 -0.909 2.270", "F -2.212 1.558 2.354", "O -1.101 0.556 0.196", "Si -0.626 1.617 -1.005", "F -1.702 2.624 -1.692", "F -0.991 0.446 -2.171", "F 0.924 1.623 -1.525", "F -0.240 2.795 0.137", "O 2.828 0.216 0.245", "O 0.876 -1.642 0.871", "O -0.504 -2.200 -1.450", "H 2.148 -0.462 0.472", "H 2.376 0.797 -0.387", "H 1.199 -2.468 1.261", "H 0.411 -1.909 0.042", "H -0.697 -1.302 -1.788", "H 0.027 -2.620 -2.143"], "saddle 1": ["F -2.184 1.052 -1.533", "Si -1.969 0.798 0.020", "F -2.847 1.903 0.754", "F -2.659 -0.593 0.345", "O -0.434 0.876 0.380", "Si 0.558 0.839 1.747", "F 0.814 2.353 2.277", "F 1.386 -0.201 2.704", "F 1.887 0.851 0.704", "F -0.800 0.589 2.710", "O -0.218 -1.497 -1.828", "O 1.689 0.475 -2.030", "O 0.117 -2.111 0.844", "H 1.045 -2.356 0.967", "H 0.021 -2.217 -2.429", "H 1.346 1.280 -2.447", "H 0.462 -0.796 -1.983", "H 0.030 -1.938 -0.123", "H 1.756 0.694 -1.079"], "intermediate 2": ["F -2.287 1.341 -1.549", "Si -2.035 0.928 -0.029", "F -2.845 2.004 0.827", "F -2.830 -0.440 0.166", "O -0.505 0.866 0.285", "Si 0.532 0.365 1.605", "F 0.721 1.916 2.205", "F 1.535 -0.328 2.768", "F 1.877 0.548 0.567", "F -0.826 0.076 2.575", "O -0.101 -1.552 -1.628", "O 1.614 0.498 -2.151", "O 0.330 -1.415 0.924", "H 1.040 -2.024 1.186", "H 0.203 -2.368 -2.054", "H 1.166 1.296 -2.471", "H 0.498 -0.835 -1.963", "H 0.183 -1.519 -0.078", "H 1.730 0.642 -1.187"], "saddle 2": ["F -0.352 -3.326 0.479", "Si -0.993 -2.224 -0.468", "F -2.538 -2.232 -0.055", "F -0.997 -2.776 -1.955", "O -0.471 -0.721 -0.275", "Si 1.463 -0.291 -0.747", "F 3.070 -0.159 -1.189", "F 1.813 -0.610 0.865", "F 1.434 -1.983 -1.052", "F 0.901 -0.039 -2.322", "O -1.816 0.862 0.979", "O 0.204 2.204 1.969", "O 1.188 1.356 -0.342", "H -1.105 0.040 0.286", "H -2.334 1.427 0.382", "H 0.150 3.171 1.967", "H -1.151 1.466 1.436", "H 0.855 1.880 -1.083", "H 0.680 1.956 1.126"], "the products' complex": ["F 1.096 -2.513 2.949", "Si -0.177 -2.971 2.112", "F -1.461 -2.560 2.957", "F -0.148 -4.565 2.177", "O -0.188 -2.556 0.586", "Si -0.240 1.090 0.980", "F 1.141 1.729 1.577", "F -0.265 2.314 -0.212", "F -0.224 -0.081 2.201", "F -1.639 1.686 1.579", "O 0.890 2.810 -2.641", "O -0.040 0.220 -2.800", "O -0.217 -0.115 -0.155", "H -0.190 0.081 -1.133", "H 1.856 2.880 -2.597", "H 0.595 2.768 -1.709", "H -0.903 0.229 -3.243", "H -0.200 -1.584 0.275", "H 0.313 1.137 -2.905"], "saddle 3": ["F 2.760 -0.558 0.854", "Si 1.771 -0.722 2.093", "F 2.511 -1.787 3.030", "F 1.858 0.631 2.931", "O 0.329 -1.252 1.773", "Si -1.019 -0.785 0.783", "F -0.218 -1.402 -0.552", "F -1.945 -2.112 1.091", "F -1.589 0.150 2.062", "F 0.438 1.019 0.512", "O -1.248 0.854 -2.734", "O -2.023 0.080 -0.300", "O 1.079 1.407 -1.717", "H -1.277 0.093 -3.334", "H 0.237 1.184 -2.238", "H -1.597 0.519 -1.860", "H 1.754 0.764 -1.991", "H -2.595 0.723 0.140", "H 0.773 1.192 -0.540"], "saddle 4": ["F 2.228 -1.079 1.962", "Si 0.843 -1.668 1.435", "F 0.106 -2.300 2.699", "F 1.293 -2.949 0.582", "O -0.026 -0.736 0.494", "Si -0.817 0.885 1.101", "F 0.017 0.515 2.569", "F 0.567 1.712 0.540", "F -2.146 -0.030 1.648", "F -1.436 2.297 1.806", "O 0.033 -0.948 -2.011", "O 0.544 1.478 -2.412", "O -1.535 1.140 -0.444", "H -2.393 0.707 -0.534", "H -0.013 -0.916 -0.964", "H 0.750 -1.556 -2.266", "H 1.492 1.686 -2.380", "H 0.307 0.025 -2.289", "H 0.186 1.737 -1.537"], "saddle 5": ["F 3.779 -0.299 -0.413", "Si 2.734 -1.452 -0.751", "F 2.384 -2.135 0.644", "F 3.558 -2.543 -1.565", "O 1.483 -0.975 -1.573", "Si 0.156 0.070 -1.265", "F -0.750 -1.045 -0.361", "F 0.722 1.393 -2.134", "F -0.735 -0.379 -2.599", "F -1.688 1.396 -0.995", "O -2.349 1.692 1.278", "O -1.601 -0.690 2.194", "O 0.653 0.764 0.205", "H -3.312 1.790 1.348", "H -1.989 1.537 0.006", "H -0.868 -0.642 2.827", "H -2.119 0.830 1.734", "H 1.125 1.599 0.083", "H -1.183 -0.911 1.334"]}, "run_times": ["search by a learned potential (OrbMol-v2) plus a model of solvation, 7 runs (10 to 19 atoms): 97 to 1,016 s each on 16 vCPUs (AMD EPYC, Intel Xeon).", "convergence of saddles, with the descents to their ends, by B3LYP-D4 in C-PCM water, in PySCF, 13 runs (19 atoms): 265 to 1,743 s each on 8 vCPUs (AMD EPYC, Intel Xeon).", "relaxation of the lowest candidates by B3LYP-D4 in C-PCM water, in PySCF, 8 runs (19 atoms): 59 to 541 s each on 8 vCPUs (AMD EPYC, Intel Xeon).", "vibrations by B3LYP-D4 in C-PCM water, in PySCF, 9 runs (19 atoms): 371 to 552 s each on 16 vCPUs (AMD EPYC, Intel Xeon).", "def2-TZVPD single points in PySCF, in four functionals in SMD water, and in ωB97M-V also in C-PCM and a vacuum, 19 runs (2 to 19 atoms): 11 to 835 s each on 4 vCPUs (AMD EPYC, Intel Xeon).", "relaxed scan of a bond by B3LYP-D4 in C-PCM water, in PySCF (19 atoms): 298 s on 8 vCPUs (AMD EPYC).", "search by a learned potential (OrbMol-v2) plus a model of solvation, 4 runs (2 to 9 atoms): 11 to 93 s each on 4 vCPUs (AMD EPYC, Intel Xeon).", "relaxation of the lowest candidates by B3LYP-D4 in C-PCM water, in PySCF, 5 runs (2 to 10 atoms): 12 to 391 s each on 4 vCPUs (AMD EPYC, Intel Xeon).", "vibrations by B3LYP-D4 in C-PCM water, in PySCF, 5 runs (2 to 10 atoms): 7 to 152 s each on 4 vCPUs (AMD EPYC, Intel Xeon)."]}